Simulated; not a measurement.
{"formula": "V3S2", "space_group": "I4/mmm", "property": "relaxed structure and formation energy", "method": {"name": "r²SCAN+rVV10", "program": "dft", "known_error": "On layered crystals in our tests, it missed measured formation enthalpies by 0.08 eV per atom and volumes by 1.9% on average. Its competing phases and elements may have used any of our builds. Put on one zero, their energies agreed within 0.13 meV per atom in nine of ten, but about one magnetic run in fifty ended in another state."}, "notes": ["The hull is built from a list of measured and predicted phases of these elements, in the same method. Most of those were relaxed by a learned potential and then loosely by DFT, which in a few left the potential's cell as it was.", "In our tests the cohesive energies of 22 transition metals missed by 0.4 eV per atom on average, and a compound carries its elements' errors in proportion.", "The states at the Fermi level are averaged over about 0.1 eV.", "A label such as V1 counts that element's sites, in the structure's order.", "The formation energy is relative to bcc V and orthorhombic S₈.", "Our list of phases has no other structure of this formula, so none was compared.", "r²SCAN+rVV10 can give a metal moments that are too large, or that the real one lacks, and can choose the wrong order."], "caution": "Some of these results are doubtful; see the notes after them.", "values": {"formation_energy_eV_per_atom": -0.859, "energy_above_hull_meV_per_atom": 211, "cohesive_energy_eV_per_atom": 5.05, "band_gap_eV": 0.0, "states_at_fermi_level_per_eV_per_atom": 0.61, "unenhanced_sommerfeld_coefficient_mJ_per_K2_per_mol_of_atoms": 1.43, "density_g_per_cm3": 4.83, "volume_Å3_per_atom": 14.92, "magnetic_order": "antiferromagnetic", "kind_of_order_is_decided_in_this_method": false, "net_moment_μB_per_formula_unit": 0.0, "dimensions_of_bonding": 2, "is_polar": false, "nearest_neighbours_Å": {"V–S": 2.4}, "neighbours": {"V1": "2 S at 2.46 Å and 12 V (8 at 2.68 and 4 at 3.11 Å)", "V2": "4 S at 2.40 Å and 9 V (4 at 2.68, 1 at 3.04 and 4 at 3.11 Å)", "S": "5 V (4 at 2.40 and 1 at 2.46 Å)"}, "lowest_mixture_of_other_formulas": [{"formula": "VS", "space_group": "P6_3/mmc", "share_of_atoms": 0.8, "formation_energy_eV_per_atom": -1.338, "structure_is_from": "the Materials Project"}, {"formula": "V", "share_of_atoms": 0.2}], "energy_above_that_mixture_meV_per_atom": 211}, "structure": {"cell": {"a": 3.115, "c": 15.376}, "sites": [["V", "2a", 0, 0, 0], ["V", "4e", 0, 0, 0.4011], ["S", "4e", 0, 0, 0.1603]], "relaxed_in": "r²SCAN+rVV10", "before_relaxation": {"source": "a guess, made by putting other elements into a known structure and scaling its cell", "space_group": "I4/mmm", "cell": {"a": 3.111, "c": 16.935}, "sites": [["V", "2a", 0, 0, 0], ["V", "4e", 0, 0, 0.4213], ["S", "4e", 0, 0, 0.1594]]}}, "notes_on_the_results": {"notes": ["DFT reaches this structure both by itself and after a learned potential has taken the relaxation's first steps. No distortion of lower symmetry was looked for, except any that an order of spins or orbitals brings, so the crystal may be unstable against one.", "Through its 2 S, V1 shares corners with 8 V (V–S–V 67°). Through its 4 S, V2 shares edges with 4 V, and corners with 8 V (V–S–V 67 to 134°).", "The strongest bonds, judged by their lengths, form layers, and the shortest contact between those is S–S at 3.53 Å.", "The magnetic order is undecided, since the lowest states are too close to rank with confidence."]}, "run_times": {"relaxation_and_ground_state": ["The learned potential PET-OMat, first guess at the structure, which DFT may not use (5 atoms): 7 s on 4 vCPUs (AMD EPYC).", "r²SCAN+rVV10 single point, 2 runs (5 atoms, spin-polarised): 21 s (128 k-points) and 47 s (675 k-points, light settings) on 4 vCPUs (AMD EPYC).", "r²SCAN+rVV10 single point, 2 runs (10 atoms, 392 k-points, spin-polarised, light settings): 29 to 48 s each on 16 vCPUs (AMD EPYC).", "r²SCAN+rVV10 relaxation, 6 runs: from 7 s (5 atoms, 576 k-points, spin-polarised, 2 steps) to 18 s (10 atoms, 576 k-points, spin-polarised, 6 steps) on 16 vCPUs (AMD EPYC), summing to 62 s.", "r²SCAN+rVV10 relaxation, 3 runs (5 atoms): from 7 s (243 k-points, spin-polarised, 2 steps) to 15 s (243 k-points, spin-polarised, 8 steps) on 4 vCPUs (AMD EPYC), summing to 33 s.", "r²SCAN+rVV10 single point, 10 runs (5 atoms): from 6 s (128 k-points, spin-polarised) to 13 s (800 k-points, spin-polarised, light settings) on 4 vCPUs (AMD EPYC), summing to 92 s.", "r²SCAN+rVV10 single point, 10 runs (10 atoms, spin-polarised, light settings): from 5 s (392 k-points) to 13 s (400 k-points) on 16 vCPUs (AMD EPYC), summing to 92 s.", "r²SCAN+rVV10 relaxation, 2 runs (10 atoms, 280 k-points, spin-polarised, 12 steps): 1.9 to 2.4 min each on 16 vCPUs (AMD EPYC).", "r²SCAN+rVV10 single point with band energies (10 atoms, 576 k-points, bands at 162 k-points, spin-polarised): 14 s on 16 vCPUs (AMD EPYC).", "Together these used 2.5 vCPU-hours."]}}